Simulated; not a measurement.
{"formula": "TaTe4", "space_group": "P4/mcc", "property": "core-level shift in X-ray photoemission", "of": {"line": "Ta 4f", "reference": "tantalum, in space group 229"}, "method": {"name": "r²SCAN without spin–orbit coupling, with a core electron lifted to the Fermi level on one atom in a supercell of 40 atoms, and the valence electrons relaxed (ΔSCF). Our own script subtracts the reference crystal's result", "program": "VASP 6.6.1", "known_error": "In our tests on 43 lines of metals it missed the measured shifts by 0.3 eV on average, and Pd's and Pt's in intermetallics were about 0.6 too high."}, "notes": ["A positive shift is a higher binding energy than the reference's. The initial-state part is from the level's depth in the ground state, and the screening part is positive where the hole is screened less well than in the reference. Satellites, vibrations and surfaces are left out.", "The level's depth is from the crystal's own cell, and the screening part from two runs of the supercell with the same settings, with the hole and without. There the hole's atom is a species of its own, and the others may have softer PAW files.", "The reference was calculated at its measured structure.", "The remaining notes are on the crystal's structure and ground state.", "A real form can lie above another if it is made at high pressure or temperature. DFT can also misrank two forms, as r²SCAN puts rutile above anatase, and hcp Co above bcc."], "values": {"binding_energy_from_the_fermi_level_eV": 23.51, "binding_energy_shift_eV": 1.91, "initial_state_part_eV": 2.0, "screening_part_eV": -0.09, "counted_from": "the Fermi level", "reference_counted_from": "the Fermi level"}, "structure": {"cell": {"a": 6.551, "c": 6.859}, "sites": [["Ta", "2a", 0, 0, 0.25], ["Te", "8m", 0.1419, 0.3243, 0]], "relaxed_in": "r²SCAN+rVV10", "starting_structure": "a calculated one from the Materials Project"}, "ground_state": {"method": "r²SCAN+rVV10", "program": "our DFT code", "energy_above_hull_meV_per_atom": 17, "magnetic_order": "none"}, "notes_on_the_results": {"notes": ["The remaining notes are on the crystal's structure and ground state.", "The crystal lies 17 meV per atom above another structure of this formula, one from the Materials Project in space group P4/ncc."]}, "run_times": {"this_property": ["VASP, r²SCAN ground state with its core levels, 2 runs: 19 s (1 atom, 23×23×23 k-mesh) and 79 s (10 atoms, 320 k-points) on 16 vCPUs (AMD EPYC).", "VASP, r²SCAN ΔSCF core-level binding energy from a ground state and a core-hole run, 2 runs: 5.0 min (27 atoms, 4×4×4 k-mesh) and 5.9 min (40 atoms, 3×3×3 k-mesh) on 16 vCPUs.", "Together these used 3.3 vCPU-hours.", "Its runs, timed or not, include those on its reference."]}}